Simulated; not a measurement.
{"formula": "CaMnC", "space_group": "P4/nmm", "property": "magnetocrystalline anisotropy and orbital moments", "method": {"name": "r²SCAN with spin–orbit coupling, in the projected form, by second variation, summed by tetrahedra", "program": "dft", "known_error": "On 20 ferromagnetic metals in our tests, given their measured structures and orders, it had the measured easy direction for 16 and the anisotropy constant within a factor of two for 10, but another order can reverse its sign. r²SCAN has no unique form for spins that can tilt. On 60 random magnets with small cells, in the DFT code but with smearing, older PAW data and coarser k-meshes, the spin–orbit part in its multicollinear form, which we trust less, differed from the projected form's by a median of 21%, and had the other sign for 6. In the projected form, second variation came within 10% of self-consistent runs for 56 of the 58 of those that had both."}, "notes": ["The anisotropy is for 0 K, and includes the dipolar energy. We haven't tested the orbital moments against measurements.", "The remaining notes are on the crystal's structure and ground state.", "r²SCAN+rVV10 can give a metal moments that are too large, or that the real one lacks, and can choose the wrong order."], "values": {"anisotropy_constant_MJ_per_m3": 1.19, "anisotropy_energy_meV_per_magnetic_atom": 0.36, "easy_axis": "c", "direction_is_clear_of_the_k_point_error": true, "orbital_moments_μB": {"spins along c": {"Mn": 0.022}, "spins along a": {"Mn": 0.011}}}, "structure": {"origin_choice": 2, "cell": {"a": 3.407, "c": 8.379}, "sites": [["Ca", "2c", 0.25, 0.25, 0.3012], ["Mn", "2a", 0.75, 0.25, 0], ["C", "2c", 0.25, 0.25, 0.874]], "relaxed_in": "r²SCAN+rVV10", "starting_structure": "a calculated one from the Open Quantum Materials Database"}, "ground_state": {"method": "r²SCAN+rVV10", "program": "dft", "energy_above_hull_meV_per_atom": 44, "magnetic_order": "antiferromagnetic"}, "notes_on_the_results": {"notes": ["In the calculated order, spins are parallel out to 7.62 Å, and opposed in all of the Mn–Mn pairs at 8.38 Å and in none at 8.69 Å. The real crystal's pattern can be another.", "Spin–orbit coupling is added to the collinear state by second variation. In r²SCAN the spin moments within atomic spheres are Mn ±1.85, C ±0.13 μB.", "The easy axis is c. Spins at right angles to it, along a, cost 0.360 meV per magnetic atom more, so K = 1.19 MJ/m³, to within about 0.01 from the k-points and how they are summed.", "In meV per magnetic atom, the energy along a less that along c is made of +0.45 from spin–orbit coupling in second variation with smearing, +0.00 from removing the smearing and −0.10 from the dipolar fields between the atoms (without a sample's shape). Half the change in each element's spin–orbit energy is Ca +0.00, Mn +0.45, C +0.00. That splits what two elements cause together equally between them, and would add up to the first part if second order were exact.", "Orbital moments are means over a site's atoms, projected on orthogonalised (Löwdin) atomic orbitals, in second variation, and positive where parallel to the atom's spin.", "The dipolar part is summed over the spin density of the run without spin–orbit coupling. It leaves out each atom's field on itself, taking an atom to be all the points that lie nearest to it. With touching spheres as the atoms, it would be −0.09 meV per magnetic atom, in place of −0.10.", "In its projected form, r²SCAN sees the spin density only along the direction that is being tested, so a tilt of the spins away from that direction has no exchange field.", "The finest k-mesh has 2,904 points. The directions' energies are summed on it by tetrahedra, which have no smearing but converge more slowly with the k-mesh. The density, the spin and orbital moments and the elements' shares have a Gaussian smearing of 0.1 eV. The PAW data and the cutoff, of 528 eV, are the defaults of the DFT code."]}, "run_times": {"this_property": ["r²SCAN single point (12 atoms, 363 k-points, spin-polarised): 15 s on 4 vCPUs (Intel Xeon).", "NumPy and SciPy, dipolar sum over the spin density: 4 s on 4 vCPUs (Intel Xeon).", "r²SCAN single point with force-theorem magnetic anisotropy, continued from the converged state (12 atoms, 363 k-points, 2,904-point k-mesh for the non-self-consistent bands, spin-polarised): 3.9 min on 4 vCPUs (Intel Xeon).", "Together these used 17 vCPU-minutes."]}}